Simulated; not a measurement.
{"formula": "Sc2ZrN3", "space_group": "P-3m1", "property": "optical response and colour of a metal", "method": {"name": "r²SCAN", "program": "dft", "known_error": "In our tests on 21 metals, its reflectance near 633 nm missed the measured one by 4 percentage points in the median, but by 19 to 28 in copper, TiN and AuAl₂, and in an earlier test by 38 in VN."}, "notes": ["The spectrum is that of independent particles, without local fields or spin–orbit coupling. The free electrons' damping isn't calculated, but taken as 0.1 eV. The transitions between bands are smeared by 0.1 eV, and their lifetimes, which would smooth peaks and dips, are left out.", "A reflectance is a flat surface's at normal incidence, and the colour is that of its mirror reflection in daylight. They and ε are means over polarisations. The film is free-standing and has that mean ε, and the sunlight is AM1.5G. The sphere is far smaller than the wavelength, and a value for a range is a mean over photon energy. The dip is the lowest clear local minimum from 390 to 750 nm, and its place is only rough.", "The lowest plasmon is taken as the first energy at which ε₁ rises through zero with an ε₂ under 2, or under 5 if that zero is sharp. The strongest peak of energy loss can lie far higher."], "caution": "The crystal's structure or ground state is in some doubt; see the notes after the results.", "values": {"unscreened_plasma_energy_of_free_electrons_eV": 4.92, "least_unscreened_plasma_energy_over_polarisations_eV": 3.55, "polarisation_of_plasmon_and_onset": "across c", "lowest_plasmon_eV": 2.01, "interband_onset_eV": 0.49, "width_of_clear_window_above_plasmon_eV": 0.6, "reflectance_percent": {"450 nm": 20, "550 nm": 4, "633 nm": 43, "650 nm": 56}, "permittivity_at_633_nm": {"ε1": -0.83, "ε2": 0.89}, "dip_in_reflectance": {"wavelength_nm": 570, "reflectance_percent": 3}, "interband_ε2": {"0.5 eV": 4.1, "0.75 eV": 39, "1 eV": 8.4, "1.25 eV": 3.3, "1.5 eV": 1.6, "2 eV": 0.52, "3 eV": 3.0, "5 eV": 6.2}, "plasmonic_quality_−ε1/ε2_at_633_nm": 0.93, "colour_CIELAB": {"L*": 38, "a*": 45, "b*": -21, "C*": 50}, "sunlight_absorbed_by_an_opaque_piece_percent": 44, "daylight_through_a_10_nm_film_percent": 92, "width_of_hyperbolic_range_eV": 0.09, "absorption_of_a_small_sphere_in_water_um2_per_um3": {"400 to 700 nm": 14, "700 to 1350 nm": 27}, "mean_interband_ε2_from_800_to_2500_nm": 14}, "structure": {"cell": {"a": 3.2, "c": 7.842}, "sites": [["Sc", "2d", "1/3", "2/3", 0.3373], ["Zr", "1a", 0, 0, 0], ["N", "1b", 0, 0, 0.5], ["N", "2d", "1/3", "2/3", 0.8327]], "relaxed_in": "r²SCAN", "starting_structure": "a calculated one from the Open Quantum Materials Database"}, "ground_state": {"method": "r²SCAN", "program": "dft", "energy_above_hull_meV_per_atom": 11, "magnetic_order": "none"}, "notes_on_the_results": {"notes": ["The free electrons' plasma energy is 4.92 eV (5.5 across c and 3.5 along c). The plasmon is given for light polarised across c, where the crystal conducts best. With the transitions between bands, the lowest plasmon lies at 2.01 eV, where that polarisation's ε₁ rises through zero and ε₂, with the free electrons' part, is 0.56. By axis, the lowest plasmons are: 2.01 eV across c and 2.10 eV (a zero at 0.44 eV is too damped) along c.", "Up to 8 eV, the mean ε₂ of the transitions between bands has a local peak of 45 at 0.7 eV. For light polarised across c, the ε₂ of the transitions between bands first reaches 1 at 0.49 eV. It stays under 1 from the plasmon up to 2.61 eV, which is a clear window of 0.60 eV.", "At 633 nm, depending on the polarisation, it reflects 40% across c and 48% along c, a contrast of 9 points by the unrounded values.", "Between 0.5 and 5 eV, a small sphere of it in water absorbs with its most prominent peak at 1.72 eV, where its cross-section for each volume is 149 μm² per μm³ and ε is −3.4 + 0.92i for the polarisation that absorbs most. The sphere's plasmon needs ε₁ near −3.5 and a small ε₂.", "From 0.48 eV to 0.57 eV the crystal is hyperbolic: ε₁ is negative for one polarisation and positive for another, and in both larger in size than ε₂. The loss matters least at 0.52 eV, where ε is −90 + 23i across c and 38 + 24i along c. Its lower end is set by the positive ε₁, and just beyond it ε is 13 + 15i along c. Its upper end is set by the positive ε₁, and just beyond it ε is 57 + 58i along c.", "The remaining notes are on the crystal's structure and ground state.", "The crystal lies 11 meV per atom above another structure of this formula, one from Alexandria in space group Immm."]}, "run_times": {"this_property": ["r²SCAN single point with independent-particle optics (6 atoms, 1,125 k-points, 39 empty bands): 22 min on 4 vCPUs (AMD EPYC)."]}}